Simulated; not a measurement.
{"formula": "U(PO4)F", "space_group": "Pnma", "property": "band gap", "method": {"name": "HSE06, without phonons or spin–orbit coupling", "program": "dft", "known_error": "We have no test on such magnets, and in our tests on four magnetic dioxides of actinides HSE06 missed the measured gap by 0.3 eV on average."}, "notes": ["Spin–orbit coupling, which is left out, splits a partly filled f shell, and may change this gap markedly.", "Coordinates of k are in the reciprocal axes of the conventional cell.", "The remaining notes are on the crystal's structure and ground state.", "The ground state's moments on uranium are the spins alone, without the orbital moments that spin–orbit coupling brings. The real moments on uranium, and their order, may be quite different, or they may vanish.", "r²SCAN+U can choose the wrong magnetic order, or give one to a crystal that really has none."], "caution": "The crystal's structure or ground state is in some doubt; see the notes after the results.", "structure": {"cell": {"a": 8.675, "b": 6.993, "c": 6.399}, "sites": [["U", "4c", 0.0542, 0.25, 0.1454], ["P", "4c", 0.4023, 0.25, 0.8216], ["O", "4c", 0.0133, 0.25, 0.4954], ["O", "4c", 0.2353, 0.25, 0.893], ["O", "8d", 0.0655, 0.5773, 0.174], ["F", "4c", 0.2952, 0.25, 0.307]], "relaxed_in": "r²SCAN+U (U = 1 eV on uranium)", "starting_structure": "a calculated one from the Open Quantum Materials Database"}, "values": {"band_gap_eV": 3.36, "gap_type": "direct", "valence_top_at": "zone-boundary point k = (0, 0.5, 0.5)", "conduction_bottom_at": "zone-boundary point k = (0, 0.5, 0.5)", "least_direct_gap_eV": 3.36, "band_gap_with_spin_orbit_eV": null, "sizes_of_the_largest_moments_within_atomic_spheres_μB": {"U": 1.7}}, "ground_state": {"method": "r²SCAN+U", "program": "dft", "energy_above_hull_meV_per_atom": 0, "band_gap_eV": 1.84, "band_gap_with_spin_orbit_eV": 1.65, "magnetic_order": "antiferromagnetic"}, "notes_on_the_results": {"notes": ["The conduction bands are as low at Γ, to within 0.01 eV.", "HSE06 with spin–orbit coupling isn't set up here for magnets. The change that the coupling makes in r²SCAN+U would leave a gap of 3.17 eV, but what it does to this partly filled shell there needn't hold in HSE06.", "The remaining notes are on the crystal's structure and ground state.", "An order of the f orbitals shifts atoms by up to 0.05 Å, which is averaged out in the structure that is given."]}, "run_times": {"this_property": ["HSE06 single point with band energies, 2 runs (28 atoms, 24 k-points, bands at 4 k-points, spin-polarised): 16 to 21 min each on 16 vCPUs (Intel Xeon).", "PBEsol+U single point, 2 runs (28 atoms, 8 k-points, spin-polarised): 33 s to 3.9 min each on 4 vCPUs (Intel Xeon).", "PBEsol+U search for the lowest filling of the orbitals (28 atoms, 8 k-points, spin-polarised, light settings): 8.2 min on 4 vCPUs (Intel Xeon).", "Together these used 11 vCPU-hours."]}}